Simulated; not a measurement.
{"formula": "CrPd2Pt", "space_group": "I-4m2", "property": "magnetic ground state among collinear orders", "method": {"name": "r²SCAN", "program": "dft", "known_error": "On metals of V to Ni other than oxides and halides in our tests, it told rightly whether a magnet has a net moment or is an antiferromagnet in 82 of 96, made strong magnets' net moments 14% too large on average, and gave moments to 13 of 22 that have no magnetic order. Its competing phases and elements may have used any of our builds. Put on one zero, their energies agreed within 0.13 meV per atom in nine of ten, but about one magnetic run in fifty ended in another state."}, "notes": ["The moments are spins alone, and a site's is that within a sphere whose radius is about 0.4 of its atom's shortest bond.", "A label such as Pd1 counts that element's sites, in the structure's order.", "The values with spin–orbit coupling rest on a further run, with no atom moved and the spins started along c. All the others leave it out.", "r²SCAN puts the magnetic metals Cr, Fe and Co too low in energy beside many of their compounds, so one that has been made can seem unstable, most of all where that element is among its competing phases.", "Plain r²SCAN's moments in the antiferromagnetic metals that we tested were about right where the measured ones are large, but 1 to 2 μB too high where those are about 2 μB or less. Plain r²SCAN also gives moments, small or large, to many metals that have no magnetic order."], "caution": "Some of these results are doubtful; see the notes after them.", "structure": {"cell": {"a": 3.886, "c": 7.808}, "sites": [["Cr", "2a", 0, 0, 0], ["Pd", "2b", 0, 0, 0.5], ["Pd", "2c", 0, 0.5, 0.25], ["Pt", "2d", 0, 0.5, 0.75]], "relaxed_in": "r²SCAN", "starting_structure": "a calculated one from the Alexandria database"}, "values": {"magnetic_order": "antiferromagnetic", "kind_of_order_is_decided_in_this_method": true, "net_moment_μB_per_formula_unit": 0.0, "site_moments_μB": {"Cr": [3.23, -3.23], "Pd1": [0.22, -0.22]}, "with_spin_orbit": {"sizes_of_spin_moments_μB": {"Cr": 3.24, "Pd": {"from": 0.0, "to": 0.22}}}, "without_it_on_the_same_k_points": {"sizes_of_spin_moments_μB": {"Cr": 3.24, "Pd": {"from": 0.0, "to": 0.23}}}, "list_of_orders": [{"order": "the ground state's order (spins opposed in all of the Cr–Cr pairs at 3.92 Å and half at 4.74 Å)", "energy_meV_per_magnetic_atom": -179}, {"order": "spins opposed in none of the Cr–Cr pairs at 3.92 Å and all at 4.74 Å", "energy_meV_per_magnetic_atom": -146}, {"order": "spins opposed in half of the Cr–Cr pairs at 3.92 Å and 3/4 at 4.74 Å", "energy_meV_per_magnetic_atom": -125}, {"order": "spins opposed in half of the Cr–Cr pairs at 3.92 Å and half at 4.74 Å", "energy_meV_per_magnetic_atom": -84}, {"order": "parallel spins", "energy_meV_per_magnetic_atom": 0}]}, "ground_state": {"method": "r²SCAN", "program": "dft", "energy_above_hull_meV_per_atom": 21}, "notes_on_the_results": {"notes": ["By their coarse meshes of k-points, the list's energies can be several meV off.", "Spins are opposed in all of the Cr–Cr pairs at 3.89 Å and in half at 4.77 Å. The spins form alternating (110) layers, 2.7 Å apart.", "This is the lowest state found from five collinear starts. The list's distances and energies, per Cr, are from rougher runs with fewer k-points, on the structure relaxed from parallel spins. With the two compared states relaxed and with the full k-points, this state lies 182 meV per Cr below parallel spins."]}}